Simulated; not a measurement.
{"formula": "SiC", "space_group": "P3m1", "property": "Seebeck coefficient against doping and temperature", "of": {"carriers": "electrons"}, "method": {"name": "Boltzmann equation at a constant relaxation time, on r²SCAN's bands with spin–orbit coupling", "program": "The DFT code and BoltzTraP2 26.3.1", "known_error": "In our only tests with gaps over 1 eV in r²SCAN, on three oxides and TiCoSb, whose gaps reach 2.2 eV, it fell short of all 14 measured coefficients, typically by a third. Our checks add no k-points between the lines that a note describes, so a value can occasionally be off by several times what they show, above all where many bands cross near an edge, as in a supercell."}, "notes": ["Each mass is that of one parabolic band with as many electrons and the same conductivity or Seebeck coefficient.", "While one sign of carrier conducts, the coefficient depends on how the relaxation time changes with energy, and not on its length. The second set of values has scattering in proportion to the density of states, which in doped crystals missed measurements by more, nearly always falling short, and sometimes had the wrong sign.", "Doping only moves the Fermi level in the static crystal's bands, which is crude at 10²¹ per cm³. Phonon drag and polarons are left out, and whether the crystal can be so doped or so heated isn't calculated.", "The remaining notes are on the crystal's structure and ground state.", "The gap in r²SCAN is typically 20 to 30% too narrow, by our tests."], "caution": "Some of these results are doubtful; see the notes after them.", "values": {"net_doping_per_cm3": [1e+18, 1e+19, 1e+20, 1e+21], "seebeck_coefficient_microvolt_per_K": {"300 K": [-437, -238, -59, null], "600 K": [-497, -298, -108, null], "900 K": [-539, -341, -153, null]}, "seebeck_coefficient_with_scattering_by_density_of_states_microvolt_per_K": {"300 K": [-435, -237, -57, null], "600 K": [-492, -293, -98, null], "900 K": [-521, -322, -121, null]}, "seebeck_coefficient_by_axis_microvolt_per_K": {"a": {"300 K": [-437, -238, -59, null], "600 K": [-497, -298, -107, null], "900 K": [-539, -341, -153, null]}, "c": {"300 K": [null, null, null, null], "600 K": [null, null, null, null], "900 K": [null, null, null, null]}}, "conductivity_over_relaxation_time_1e18_per_ohm_m_s": {"300 K": [0.058, 0.58, 5.6, null], "600 K": [0.057, 0.57, 5.5, null], "900 K": [0.055, 0.55, 5.4, null]}, "conductivity_over_relaxation_time_by_axis_1e18_per_ohm_m_s": {"a": {"300 K": [0.087, 0.87, 8.4, null], "600 K": [0.085, 0.85, 8.2, null], "900 K": [0.083, 0.83, 8.0, null]}, "c": {"300 K": [null, null, null, null], "600 K": [null, null, null, null], "900 K": [null, null, null, null]}}, "undoped_seebeck_coefficient_microvolt_per_K": {"900 K": null}, "undoped_seebeck_coefficient_with_scattering_by_density_of_states_microvolt_per_K": {"900 K": -1114}, "undoped_seebeck_coefficient_by_axis_microvolt_per_K": {"a": {"900 K": -723}, "c": {"900 K": null}}, "undoped_conductivity_over_relaxation_time_1e18_per_ohm_m_s": {"900 K": 3.5e-05}, "undoped_conductivity_over_relaxation_time_by_axis_1e18_per_ohm_m_s": {"a": {"900 K": 5.2e-05}, "c": {"900 K": null}}, "undoped_carriers_of_each_sign_per_cm3": {"900 K": 510000000000000.0}, "fermi_level_above_the_conduction_band_bottom_eV": {"300 K": [-0.08, -0.01, 0.12, null], "600 K": [-0.2, -0.07, 0.11, null], "900 K": [-0.33, -0.14, 0.09, null]}, "conductivity_mass_in_electron_masses": {"300 K": [0.49, 0.49, 0.5, null], "600 K": [0.5, 0.5, 0.51, null], "900 K": [0.51, 0.51, 0.53, null]}, "seebeck_mass_in_electron_masses": {"300 K": [0.64, 0.62, 0.43, null], "600 K": [0.51, 0.5, 0.42, null], "900 K": [0.47, 0.47, 0.45, null]}, "highest_power_factor_over_relaxation_time_1e10_W_per_m_K2_s": {"300 K": 5.3, "600 K": 18, "900 K": 35}, "doping_at_that_power_factor_per_cm3": {"300 K": 7e+20, "600 K": 7e+20, "900 K": 8e+20}, "seebeck_coefficient_at_that_power_factor_microvolt_per_K": {"300 K": -40, "600 K": -71, "900 K": -96}, "with_a_coefficient_of_at_least_100_microvolt_per_K": {"highest_power_factor_over_relaxation_time_1e10_W_per_m_K2_s": {"300 K": 3.7, "600 K": 7.3, "900 K": 31}, "doping_at_that_power_factor_per_cm3": {"300 K": 2e+19, "600 K": 5e+19, "900 K": 6e+20}, "seebeck_coefficient_at_that_power_factor_microvolt_per_K": {"300 K": -167, "600 K": -168, "900 K": -100}}, "gap_of_these_bands_eV": 1.97}, "structure": {"cell": {"a": 3.079, "c": 52.865}, "sites": [["Si", "1a", 0, 0, 0], ["Si", "1a", 0, 0, 0.0953], ["Si", "1a", 0, 0, 0.238], ["Si", "1a", 0, 0, 0.4285], ["Si", "1a", 0, 0, 0.5238], ["Si", "1a", 0, 0, 0.7142], ["Si", "1a", 0, 0, 0.8095], ["Si", "1b", "1/3", "2/3", 0.0477], ["Si", "1b", "1/3", "2/3", 0.1905], ["Si", "1b", "1/3", "2/3", 0.3333], ["Si", "1b", "1/3", "2/3", 0.4761], ["Si", "1b", "1/3", "2/3", 0.619], ["Si", "1b", "1/3", "2/3", 0.7619], ["Si", "1b", "1/3", "2/3", 0.9048], ["Si", "1c", "2/3", "1/3", 0.1429], ["Si", "1c", "2/3", "1/3", 0.2856], ["Si", "1c", "2/3", "1/3", 0.3809], ["Si", "1c", "2/3", "1/3", 0.5714], ["Si", "1c", "2/3", "1/3", 0.6667], ["Si", "1c", "2/3", "1/3", 0.8571], ["Si", "1c", "2/3", "1/3", 0.9524], ["C", "1a", 0, 0, 0.0357], ["C", "1a", 0, 0, 0.131], ["C", "1a", 0, 0, 0.2738], ["C", "1a", 0, 0, 0.4642], ["C", "1a", 0, 0, 0.5595], ["C", "1a", 0, 0, 0.7499], ["C", "1a", 0, 0, 0.8453], ["C", "1b", "1/3", "2/3", 0.0835], ["C", "1b", "1/3", "2/3", 0.2262], ["C", "1b", "1/3", "2/3", 0.3691], ["C", "1b", "1/3", "2/3", 0.512], ["C", "1b", "1/3", "2/3", 0.6548], ["C", "1b", "1/3", "2/3", 0.7977], ["C", "1b", "1/3", "2/3", 0.9406], ["C", "1c", "2/3", "1/3", 0.1786], ["C", "1c", "2/3", "1/3", 0.3213], ["C", "1c", "2/3", "1/3", 0.4166], ["C", "1c", "2/3", "1/3", 0.6071], ["C", "1c", "2/3", "1/3", 0.7024], ["C", "1c", "2/3", "1/3", 0.8928], ["C", "1c", "2/3", "1/3", 0.9881]], "relaxed_in": "r²SCAN", "starting_structure": "a calculated one from the Materials Project"}, "ground_state": {"method": "r²SCAN", "program": "dft", "energy_above_hull_meV_per_atom": 0, "magnetic_order": "none"}, "notes_on_the_results": {"notes": ["The bands have a gap of 1.97 eV, against a gap of 1.97 eV without spin–orbit coupling.", "The sums count the calculated bands' states within 1.2 eV of the band edges, with BoltzTraP2's limit on the Fermi function's argument (fd._FD_XMAX) set to 60. For the second set, our script finds the mean squared velocity at each energy in bins of 0.005 meV, on up to eight randomly shifted k-meshes.", "BoltzTraP2 interpolated the bands from 252 k-points that symmetry leaves distinct, and misses further points near the edges by about 7 meV. The crystal's lattice planes lie up to 52.9 Å apart, so each k-point near a band edge was put on a line of 16 across the zone, at right angles to those planes. As a check, the sums were repeated with lines of half as many, and with a Fourier series that is smoother from one line to the next, each time with other random shifts. That changes the given tables of Seebeck coefficients and conductivities by 4% or less, with a coefficient's size taken as at least 86 μV/K and at most 500. Any that it changes by over 5%, or doesn't give, is null, as is an axis's coefficient wherever its conductivity is. So is any mass or power factor that rests on one, or itself changes by over 10%, or whose best doping isn't settled.", "The undoped values hang on the gap, and the coefficient above all on the assumption that electrons and holes have the same relaxation time. At 900 K they hold only for a perfect crystal, since a real one's defects can outnumber so few carriers. At 300 and 600 K so few carriers cross the gap that they aren't given.", "A Seebeck coefficient is also null where the Fermi level would lie over 0.5 eV beyond the gap, which wasn't calculated.", "The values without an axis are for grains of all orientations side by side. It can conduct under 5% as well along c as it does at best, so the coefficient there is of little use.", "The highest power factor is sought among the dopings of 10¹⁷ to 10²¹ per cm³ that give the coefficient the carriers' own sign, and leave the Fermi level within 0.5 eV of the gap. At 300, 600 and 900 K it is still rising at one of those limits. At 300, 600 and 900 K its coefficient is under 100 μV/K in size, so the carriers' own conduction of heat would leave a poor thermoelectric."]}, "run_times": {"this_property": ["r²SCAN+SOC single point with band energies, 2 runs (42 atoms, 64 k-points): 34 s (bands at 19 k-points) and 66 s (bands at 55 k-points) on 16 vCPUs (AMD EPYC).", "r²SCAN+SOC single point with band energies (42 atoms, 64 k-points, bands at 224 k-points): 8.2 min on 16 vCPUs (Intel Xeon).", "BoltzTraP2, band interpolation and Boltzmann transport, 3 runs (42 atoms, 100 bands): from 5.7 min (132 irreducible k-points) to 32 min (252 irreducible k-points) on 4 vCPUs, summing to 55 min.", "Together these used 6.3 vCPU-hours."]}}